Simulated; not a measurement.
{"formula": "Mn2Rh9Cu", "space_group": "P4/mmm", "property": "magnetocrystalline anisotropy and orbital moments", "method": {"name": "r²SCAN with spin–orbit coupling, in the projected form, by second variation, summed by tetrahedra", "program": "dft", "known_error": "On 20 ferromagnetic metals in our tests, given their measured structures and orders, it had the measured easy direction for 16 and the anisotropy constant within a factor of two for 10, but another order can reverse its sign. r²SCAN has no unique form for spins that can tilt. On 60 random magnets with small cells, in the DFT code but with smearing, older PAW data and coarser k-meshes, the spin–orbit part in its multicollinear form, which we trust less, differed from the projected form's by a median of 21%, and had the other sign for 6. In the projected form, second variation came within 10% of self-consistent runs for 56 of the 58 of those that had both."}, "notes": ["The anisotropy is for 0 K, and includes the dipolar energy. We haven't tested the orbital moments against measurements.", "An element's sites are numbered as they come in the structure.", "The remaining notes are on the crystal's structure and ground state.", "r²SCAN can give a metal moments that are too large, or that the real one lacks, and can choose the wrong order."], "caution": "The crystal's structure or ground state is in some doubt; see the notes after the results.", "values": {"anisotropy_constant_MJ_per_m3": 0.56, "anisotropy_energy_meV_per_magnetic_atom": 0.29, "easy_axis": "a", "hard_axis": "b", "direction_is_clear_of_the_k_point_error": true, "orbital_moments_μB": {"spins along a": {"Mn": 0.027, "Rh2": -0.006, "Rh4": -0.003}, "spins along c": {"Mn": 0.026, "Rh2": -0.003, "Rh4": -0.007}}}, "structure": {"cell": {"a": 3.791, "c": 11.326}, "sites": [["Mn", "2g", 0, 0, 0.3318], ["Rh", "1c", 0.5, 0.5, 0], ["Rh", "2e", 0, 0.5, 0.5], ["Rh", "2h", 0.5, 0.5, 0.3328], ["Rh", "4i", 0, 0.5, 0.1656], ["Cu", "1a", 0, 0, 0]], "relaxed_in": "r²SCAN", "starting_structure": "a calculated one from the Alexandria database"}, "ground_state": {"method": "r²SCAN", "program": "dft", "energy_above_hull_meV_per_atom": 43, "magnetic_order": "antiferromagnetic"}, "notes_on_the_results": {"notes": ["In the calculated order, spins are opposed in half of the Mn–Mn pairs at 3.79 Å and in none at 3.81 Å. The real crystal's pattern can be another.", "Spin–orbit coupling is added to the collinear state by second variation. In r²SCAN the spin moments within atomic spheres are Mn ±3.67; Rh2 ±0.12 and 0.00; Rh4 ±0.04 and 0.00 μB.", "The easiest direction is a. Spins along c cost 0.286 meV per magnetic atom more, and along b, the hardest, 0.559. The barrier between the first two is K = 0.56 MJ/m³, to within about 0.04 from the k-points and how they are summed. The order has less symmetry than the crystal, and this is for the domain whose spins are reversed by the shortest step along b and kept by that along a.", "In meV per magnetic atom, the energy along c less that along a is made of +0.293 from spin–orbit coupling in second variation with smearing, −0.022 from removing the smearing and +0.015 from the dipolar fields between the atoms (without a sample's shape). Half the change in each element's spin–orbit energy is Mn +0.010, Rh +0.269, Cu +0.002. That splits what two elements cause together equally between them, and would add up to the first part if second order were exact.", "Orbital moments are means over a site's atoms, projected on orthogonalised (Löwdin) atomic orbitals, in second variation, and positive where parallel to the atom's spin.", "The dipolar part is summed over the spin density of the run without spin–orbit coupling. It leaves out each atom's field on itself, taking an atom to be all the points that lie nearest to it.", "In its projected form, r²SCAN sees the spin density only along the direction that is being tested, so a tilt of the spins away from that direction has no exchange field.", "The finest k-mesh has 4,050 points. The directions' energies are summed on it by tetrahedra, which have no smearing but converge more slowly with the k-mesh. The density, the spin and orbital moments and the elements' shares have a Gaussian smearing of 0.1 eV. The PAW data and the cutoff, of 528 eV, are the defaults of the DFT code.", "The remaining notes are on the crystal's structure and ground state.", "In its magnetic order, a distortion strains the crystal by up to 0.3%, which is averaged out in the structure that is given."]}, "run_times": {"this_property": ["r²SCAN single point (24 atoms, 150 k-points, spin-polarised): 57 s on 16 vCPUs (Intel Xeon).", "NumPy and SciPy, dipolar sum over the spin density: 12 s on 16 vCPUs (Intel Xeon).", "r²SCAN single point with force-theorem magnetic anisotropy, continued from the converged state, 2 runs (24 atoms, 150 k-points, spin-polarised): 13 min (1,200-point k-mesh for the non-self-consistent bands) and 32 min (4,050-point k-mesh for the non-self-consistent bands) on 16 vCPUs (Intel Xeon).", "Together these used 12 vCPU-hours."]}}